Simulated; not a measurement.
{"formula": "La2In", "space_group": "P-6m2", "property": "thermal expansion", "method": {"name": "harmonic phonons by finite displacements in r²SCAN", "program": "Our DFT code for the forces and phonopy 4.13 for the interpolation, with our own scripts for the force constants and sums", "known_error": "In our tests of r²SCAN, 11 of 136 crystals with a measured structure had an imaginary mode, and in 7 crystals whose lowest mode was at 20i to 73i cm⁻¹, VASP's lay within 9 cm⁻¹ of it."}, "notes": ["The electrons are smeared by 0.15 eV, which weakens any anomaly that comes from the Fermi surface.", "The k-points can move a metal's low modes far: in our tests a denser mesh raised one by half in one metal, and made a large imaginary one real in another.", "The spectrum is that of this magnetic state, and weak moments that the real metal lacks could hide an instability."], "caution": "Some of these results are doubtful; see the notes after them.", "values": {"mean_linear_expansion_at_300_K_1e-6_per_K": null}, "structure": {"cell": {"a": 5.706, "c": 7.082}, "sites": [["La", "1a", 0, 0, 0], ["La", "1d", "1/3", "2/3", 0.5], ["La", "2i", "2/3", "1/3", 0.2278], ["In", "1b", 0, 0, 0.5], ["In", "1c", "1/3", "2/3", 0]], "relaxed_in": "r²SCAN", "starting_structure": "a calculated one from the Materials Project"}, "ground_state": {"method": "r²SCAN", "program": "our DFT code", "energy_above_hull_meV_per_atom": 7, "magnetic_order": "antiferromagnetic"}, "notes_on_the_results": {"notes": ["No expansion was calculated, since the quasi-harmonic approximation needs every phonon to be real.", "There are imaginary modes at 1 of the 4 wavevectors that were calculated. The lowest calculated mode is 15i cm⁻¹ at M. It has 92% of its kinetic energy on La. La moves furthest. So in r²SCAN the crystal would distort at 0 K, but that functional can invent such a mode in a magnetic metal. In our test it gave a stable ferromagnet (hcp Co) a mode of about 250i cm⁻¹ in two codes, where PBEsol has a real one at 266 cm⁻¹.", "The remaining notes are on the crystal's structure and ground state.", "The crystal's relaxation began in space group P6_3/mmc with 6 atoms in the primitive cell, and didn't keep that symmetry.", "DFT often gives a metal weak moments that the real one lacks, so this one's may not be real."]}, "run_times": {"this_property": ["Our DFT code, r²SCAN single point, 27 runs (spin-polarised): from 20 s (12 atoms, 400 k-points) to 11 min (24 atoms, 200 k-points) on 16 vCPUs, summing to 2.1 h.", "Our DFT code, r²SCAN single point, 6 runs (24 atoms, 360 k-points, spin-polarised): 5.4 to 7.8 min each on 32 vCPUs (Intel Xeon), summing to 41 min.", "phonopy, phonon spectrum and thermal properties from given force constants (6 atoms): 2 s on 4 vCPUs (Intel Xeon).", "phonopy, phonon density of states from given force constants (6 atoms): 2 s on 4 vCPUs (Intel Xeon).", "Together these used 55 vCPU-hours."]}}